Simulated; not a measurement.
{"formula": "Na2NiIO6", "space_group": "C2/m", "property": "Bader charges", "method": {"name": "r²SCAN, with Bader's analysis of the density", "program": "our DFT code", "known_error": "In our tests on over 100 crystals, our DFT code's and VASP's mean charges of an element differed by 0.01 e in the median, and by about 0.3 e at most, in perchlorates, where our DFT code's match a calculation with all the electrons."}, "notes": ["A Bader charge is not an oxidation state: in a salt it's usually smaller, and in an alloy it also counts how the atoms share the space.", "Our own script averages the atoms' charges, and gives any maximum of the density on a bond between two like atoms of a non-metal or metalloid to those atoms.", "Electrons between the atoms, as in an electride, count as an atom's unless the density has a maximum there.", "The values leave out spin–orbit coupling.", "The remaining notes are on the crystal's structure and ground state.", "Without a U, r²SCAN can turn an insulating oxide or halide with moments into a metal.", "r²SCAN can give a metal moments that are too large, or that the real one lacks, and can choose the wrong order."], "caution": "The crystal's structure or ground state is in some doubt; see the notes after the results.", "values": {"mean_charges_e": {"Na": 0.89, "Ni": 1.55, "I": 3.68, "O": -1.17}, "mean_basin_volumes_Å3": {"Na": 7.7, "Ni": 8.1, "I": 8.2, "O": 12.9}}, "structure": {"cell": {"a": 9.25, "b": 5.403, "c": 5.397, "beta": 125.86}, "sites": [["Na", "4i", 0.2497, 0, 0.7623], ["Ni", "2a", 0, 0, 0], ["I", "2d", 0, 0.5, 0.5], ["O", "4i", 0.2586, 0, 0.3515], ["O", "8j", 0.0493, 0.2569, 0.7872]], "relaxed_in": "r²SCAN", "starting_structure": "a calculated one from the Alexandria database"}, "ground_state": {"method": "r²SCAN", "program": "our DFT code", "energy_above_hull_meV_per_atom": 141, "magnetic_order": "ferromagnetic"}, "notes_on_the_results": {"notes": ["The remaining notes are on the crystal's structure and ground state.", "The crystal lies 141 meV per atom above another structure of this formula, one from our own calculations in space group C2/c."]}, "run_times": {"this_property": ["Our DFT code, r²SCAN single point with Bader charges (10 atoms, 960 k-points, spin-polarised): 43 s on 16 vCPUs (Intel Xeon)."]}}